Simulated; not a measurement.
{"step": "Mo((CH3)3CN)2* → Mo(CH3C(CH2)(CH3)N)((CH3)3CN)* + H*", "face": "tetragonal MoSi₂(110)", "about": "Part of a network of reactions for the thermal atomic layer deposition of MoSi2 on itself. The slab was cut from the crystal at rev-vdW-DF2's lattice (a = 3.215, c = 7.867 Å), and is 6.8 Å thick, with its lowest 50% of atoms held and Mo and Si outermost. In rev-vdW-DF2 its surface energy is 8% above that of the lowest face that was tried, (112), at chemical potentials midway between those of the film's equilibria with its two neighbouring solids. In rev-vdW-DF2's tests of this slab with Cl, CO and an adatom, a finer k-mesh than the energies' moved an energy of adsorption by up to 0.005 eV (0.2%), a wider cell (where the site was the same) by 0.007 eV (0.3%), and more held layers by 0.04 eV (2.1%), where the percentages are of those energies' mean size. The film is taken to be this form of the crystal, though it may grow in another, or be amorphous.", "method": "Plane-wave PAW DFT in our DFT code. rev-vdW-DF2 made the structures and vibrations, from starts that learned potentials proposed, and r²SCAN+rVV10, optB88-vdW and RPBE are single points on those structures. optB88-vdW is close kin to rev-vdW-DF2, so their agreement shows little, and RPBE has no dispersion, so it binds large fragments too weakly. A star marks what is adsorbed. Each fragment is alone in its cell on a clean face, where a film that grows is crowded and rough. Energies are electronic, with no zero-point energy unless they say so. The slab is Mo36Si72, with its lowest 54 atoms held, in a cell of 1.61 nm² by 25 Å, with a dipole correction. Its k-mesh is 2×2 shifted for structures and 3×3 shifted for energies, which are extrapolated from a Gaussian smearing of 0.2 eV. Each energy had a search for lower electronic states. rev-vdW-DF2's also tested for a magnet, and the other methods have spin only where it found one. Wavenumbers are with the slab held still, so by the reduced mass the stretch of a bond to one of its atoms is too low, by up to about half where that atom is much the lighter. Reactants and products are each at their lowest found, and apart, from runs that aren't among those timed here. Atoms count as bonded within 1.22 times the sum of their covalent radii plus 0.1 Å, and hollows of different stacking aren't told apart.", "search": "The learned potential PET-MAD began 18 scans and 40 guesses with the bonds half made, and refined the lowest, which it also tried at 24 other places. Another learned potential climbed from 32 copies of the lowest tops. DFT tried 2 of the lowest paths, and a lower one may exist. Moves between sites and conformers are taken to be faster than the step. One calculator jumped between all these structures, which is the likely cause of any warning on its trajectory's energy.", "known_errors": ["Against 15 barriers of small molecules on Ru, Rh, Ir and NiAl, derived from measurements (three are those of functionals that match molecular beams, one of them RPBE), the mean absolute error was 0.41 eV (46% of the mean size) in rev-vdW-DF2, 0.50 (55%) in r²SCAN+rVV10, 0.35 (39%) in optB88-vdW and 0.16 (18%) in RPBE. On average rev-vdW-DF2 put the 7 from the gas 0.56 eV (77%) too low, the 5 splittings on the surface 0.29 eV (31%) too low and the 3 recombinations 0.28 eV (22%) too high. In rev-vdW-DF2, 29 differences between them of over 0.2 eV (0.87 on average) were 58% off, and 86% had the right sign. So rev-vdW-DF2 missed our pass mark (0.2 eV and 25%, with differences under 50% off and 85% right in sign). RPBE met it. Trends between faces are barely tested. No measured case had a halogen, a precursor or a large ligand, or was on Mo or a silicide.", "In all 26 whole reactions that were checked against tabulated enthalpies (of metal halides, carbonyls and RuO₄), all four methods put the way from the gaseous precursor to the film too far uphill, by a mean 1.6 to 1.9 eV a molecule (47% to 57% of the mean size). Their spread doesn't show this error, and how it's shared among the steps is unknown.", "A random 162 steps were searched again on PET-MAD alone, about three times as hard and from another seed. In rev-vdW-DF2 its top was over 0.1 eV lower (about 14% of a typical barrier) in 24, and that much higher in 11. Only 10 of the lower ones were converged saddles that lead to the products, and those were at most 0.5 eV lower.", "As a test of the program alone, VASP made r²SCAN+rVV10 single points on the same structures for 1099 steps of smaller fragments without spin. Its barriers differed from our DFT code's by a mean 0.004 eV (0.6% of their mean size), and by at most 0.03."], "outcome": "The top is a saddle that was converged on DFT's forces, with a negative curvature along its mode. DFT relaxations from its two sides gave the structures before and after it. Those could stop at 0.05 eV/Å, so either may be a shelf and no true minimum.", "top_above_the_reactants_eV": {"rev-vdW-DF2": 1.52, "r²SCAN+rVV10": 1.63, "optB88-vdW": 1.62, "RPBE": 1.89, "range": "0.37 eV, 22% of their mean size (0.11 eV without RPBE)"}, "reaction_energy_eV": {"rev-vdW-DF2": 0.31, "r²SCAN+rVV10": 0.41, "optB88-vdW": 0.28, "RPBE": 0.47, "range": "0.19 eV, 52% of their mean size (0.13 eV without RPBE)", "signs": "agree"}, "rates": {"about": "By transition-state theory, at kT/h over the highest in free energy of the top and the two sides, with no tunnelling, diffusion or count of equivalent paths. Where two fragments meet, a constant is per site, and is to be multiplied by both coverages. The adsorbate's atoms vibrate harmonically on a rigid slab, with imaginary modes and those under 50 cm⁻¹ raised to that, which understates the entropy of what is loosely bound.", "°C": [200, 300, 400], "forward": {"rev-vdW-DF2_zero_point_change_to_the_top_eV": -0.18, "rev-vdW-DF2_prefactor_over_the_top_at_300_°C_per_s": "2.1e+12", "log10_rate_constant_per_s": {"rev-vdW-DF2": [-2.0, 0.5, 2.3], "r²SCAN+rVV10": [-3.1, -0.4, 1.5], "optB88-vdW": [-3.1, -0.3, 1.6], "RPBE": [-6.0, -2.7, -0.4], "range": [4.0, 3.2, 2.7], "range_without_RPBE": [1.1, 0.9, 0.8]}}, "backward": {"rev-vdW-DF2_zero_point_change_to_the_top_eV": -0.02, "rev-vdW-DF2_prefactor_over_the_top_at_300_°C_per_s": "3.9e+12", "log10_rate_constant_per_s": {"rev-vdW-DF2": [-0.2, 2.1, 3.7], "r²SCAN+rVV10": [-0.2, 2.1, 3.6], "optB88-vdW": [-1.5, 0.9, 2.7], "RPBE": [-2.4, 0.3, 2.1], "range": [2.2, 1.8, 1.6], "range_without_RPBE": [1.3, 1.2, 1.0]}}}, "in_rev-vdW-DF2": {"apart": {"Mo((CH3)3CN)2*": "Mo to 2 Mo and 2 Si; N to 1 Mo (×2)", "Mo(CH3C(CH2)(CH3)N)((CH3)3CN)*": "Mo to 2 Mo and 2 Si; C to 1 Si; N to 1 Mo (×2)", "H*": "H to 1 Mo"}, "along_the_path": {"before": {"eV_against_the_top_on_the_structures_mesh": -1.07, "parting_C11–H13_Å": 1.1, "bonded": "Mo to 2 Mo and 2 Si; N to 1 Mo and 1 Si; N to 1 Mo"}, "top": {"eV_against_the_top_on_the_structures_mesh": 0.0, "parting_C11–H13_Å": 1.68, "bonded": "Mo to 2 Mo and 2 Si; C to 1 Mo; H to 1 Mo; N to 1 Mo and 1 Si; N to 1 Mo"}, "after": {"eV_against_the_top_on_the_structures_mesh": -0.35, "parting_C11–H13_Å": 2.46, "bonded": "Mo to 2 Mo and 2 Si; C to 1 Mo; H to 1 Mo and 1 Si; N to 1 Mo and 1 Si; N to 1 Mo"}}, "at_the_top": {"bonds_to_the_slab_Å": {"Mo1–Si(s)": [2.31, 2.42], "Mo1–Mo(s)": [2.79, 2.92], "C11–Mo(s)": [2.48], "H13–Mo(s)": [1.77], "N15–Si(s)": [1.84], "N15–Mo(s)": [2.24], "N29–Mo(s)": [2.01]}, "own_bonds_Å": {"C2–C6": 1.54, "C6–C7": 1.53, "C6–C11": 1.57, "Mo1–N15": 2.22, "C6–N15": 1.51, "C16–C20": 1.53, "C20–C21": 1.54, "C20–C25": 1.54, "Mo1–N29": 1.98, "C20–N29": 1.47}, "bader_charge_e": -1.75, "bader_charges_e": {"Mo1": 0.58, "C2": 0.02, "C6": 0.32, "C7": 0.01, "C11": -0.22, "N15": -1.48, "C16": 0.02, "C20": 0.37, "C21": -0.01, "C25": 0.02, "N29": -1.12}, "work_function_eV": {"clean": 4.45, "with_it": 3.75}, "d_band_centre_of_the_bonded_atoms_when_clean_eV": -0.11, "largest_move_of_a_slab_atom_Å": 0.37, "wavenumbers_cm-1": "954i 41 59 70 82 105 130 148 153 182 193 215 230 236 252 262 268 277 285 292 332 345 379 389 407 431 468 488 508 549 594 600 718 753 765 852 889 897 900 922 927 962 970 995 1002 1032 1088 1145 1150 1166 1189 1199 1209 1327 1336 1337 1357 1363 1396 1413 1415 1421 1423 1423 1435 1439 1440 1446 1454 1760 2856 2911 2916 2927 2929 2932 2954 2976 2980 2987 2993 2995 2998 3002 3003 3006 3006", "structure_Å": "Mo1 0.00 0.00 1.73; C2 -2.71 0.60 3.83; H3 -2.98 -0.41 3.49; H4 -1.69 0.58 4.24; H5 -3.39 0.89 4.65; C6 -2.80 1.60 2.66; C7 -2.26 2.95 3.14; H8 -2.72 3.24 4.10; H9 -1.16 2.90 3.28; H10 -2.46 3.76 2.42; C11 -4.33 1.72 2.32; H12 -4.83 0.76 2.46; H13 -4.97 2.99 1.43; H14 -4.77 2.38 3.09; N15 -1.96 1.03 1.55; C16 1.19 -3.52 3.55; H17 1.84 -4.11 2.88; H18 1.38 -3.85 4.59; H19 0.15 -3.75 3.29; C20 1.49 -2.03 3.41; C21 0.61 -1.22 4.38; H22 -0.46 -1.45 4.21; H23 0.79 -0.14 4.25; H24 0.83 -1.45 5.43; C25 2.97 -1.75 3.69; H26 3.61 -2.30 2.99; H27 3.23 -2.06 4.72; H28 3.19 -0.67 3.58; N29 1.19 -1.55 2.06; Si(s) -0.86 -0.92 -0.21; Si(s) 1.63 0.87 0.17; Mo(s) -0.75 2.01 -0.06; Mo(s) 1.45 -1.95 0.10; Mo(s) -5.15 1.98 -0.01; Si(s) -3.02 0.54 0.13"}}, "notes": ["Whatever has over nine atoms other than H is in a wider cell than the rest. Each energy is taken against its own cell's clean slab."], "run_times": ["a search for a fragment's poses with the learned potential PET-MAD (137 atoms): 891 s on 16 vCPUs (AMD EPYC).", "a search for a step's saddles with the learned potential PET-MAD (137 atoms): 2,252 s on 16 vCPUs (Intel Xeon).", "rev-vdW-DF2 search for a saddle and its ends in our DFT code, with the learned potential PET-MAD choosing the steps, 2 runs (137 atoms): 640 to 1,002 s each on 16 vCPUs (AMD EPYC).", "rev-vdW-DF2 relaxation of a slab in our DFT code (108 atoms): 53 s on 16 vCPUs (Intel Xeon).", "rev-vdW-DF2 single point on a slab in our DFT code, with a search for lower electronic states, 3 runs (108 to 137 atoms): 39 to 999 s each on 16 vCPUs (AMD EPYC, Intel Xeon).", "r²SCAN+rVV10 single point on a slab in our DFT code, with a search for lower electronic states, 2 runs (108 to 137 atoms): 500 to 594 s each on 16 vCPUs (Intel Xeon).", "optB88-vdW single point on a slab in our DFT code, with a search for lower electronic states, 2 runs (108 to 137 atoms): 76 to 77 s each on 16 vCPUs (AMD EPYC).", "RPBE single point on a slab in our DFT code, with a search for lower electronic states, 2 runs (108 to 137 atoms): 83 to 95 s each on 16 vCPUs (Intel Xeon).", "searches for saddles and their ends with a learned potential, and not DFT (137 atoms): 25 s on one shared H100.", "rev-vdW-DF2 force constants of an adsorbate by finite differences in our DFT code, 5 runs (137 atoms): 963 to 2,028 s each on 16 vCPUs (AMD EPYC, Intel Xeon)."]}